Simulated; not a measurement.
{"material": "amorphous SiO₂/largely crystalline HfO₂ with an oxide layer of 50% W and 50% Zr, at 10.9×10¹⁴ cations/cm²", "family": "thinner and thicker dipole layers between amorphous silica and largely crystalline hafnia", "design": {"dopant": "Zr", "codopant": "W", "share": 50, "cations": 12}, "added_cations_1e14_per_cm2": {"W": 5.44, "Zr": 5.44}, "method": "Learned potentials made this structure. NEP89 quenched the two films, and PET-MAD relaxed them, and then, with every mass set to 25 u, melted the middle of the stack at 5000 K, held it at 3200 K for 4.5 ps, cooled it to 1400 K in 9 ps and then to 100 K, and relaxed it. r²SCAN at 500 eV (PAW, Γ point, dipole correction) then relaxed it for up to 12 steps, towards 0.12 eV/Å. Atoms tagged 0 stayed where the potentials put them, and those tagged 2 moved as one body. The undoped stacks' and crystalline oxides' values were calculated beforehand in the DFT code, with the same PAW files. A threshold shift is the vacuum step of a blank, which is the same stack with a layer of HfO₂, less this stack's. The blank's layer has as many cations as this one. What HSE06 adds to the blank is taken from a blank with eight. No cell was tested for whether bonds still join the silica to the hafnia.", "check_against_measurements": "At this dose the method failed its check. With La, Al and Y, mean shifts from the blank were 0.37 V off, where predicting no shift gives 0.29, though the three came out in the measured order. From the stack with no layer, which wasn't the check's zero, they were 0.20 V off. The measured values were interpolated or scaled from other doses, and the other elements and quantities are unchecked at this one. No measured shift was compared for W. No measured shift was compared for Zr.", "limits": "There is no silicon channel, gate metal or fixed charge, and the layer was put at the interface by hand. The potentials have no explicit long-range electrostatics. PET-MAD's energies favour large dipoles more than r²SCAN's do, so it probably exaggerates differences between layers. The slab's free faces can set its gap. The melt's height is fixed by an assumed volume for each oxide, which the added thickness mostly repeats.", "note": "This is one small glass. Its step scatters from glass to glass by 0.6 to 1.2 V, depending on the layer, so only the mean of many is a prediction. A state's shares are as the DFT code divides it among the atoms, and another division would give other shares.", "zero_of_the_shifts": "The blank only adds HfO₂ to HfO₂, which should shift nothing, yet its vacuum step lies 0.41 ± 0.05 V from that of the stack with no layer, for an unknown cause. So the zero of these shifts is unsure by about that much, and those from the blank were mostly more negative than the measured ones. This layer's mean shift is negative from the blank and positive from the stack with no layer, so the calculation doesn't show which way it moves a threshold.", "threshold_shift_of_all_cells_V": {"mean": -0.16, "standard_error": 0.068, "cells": 128, "mean_from_the_stack_with_no_layer": 0.25}, "r2SCAN": {"vacuum_step_hafnia_less_silica_eV": -0.085, "slab_gap_eV": 1.555, "highest_filled_state_shares": {"Si": 0.0, "O": 0.95, "Hf": 0.04, "W": 0.0, "Zr": 0.0}, "lowest_empty_state_shares": {"Si": 0.0, "O": 0.4, "Hf": 0.02, "W": 0.57, "Zr": 0.0}, "threshold_shift_V": -1.573, "largest_force_left_eV_per_angstrom": 0.058, "dopants": {"W": {"effective_coordination_number": 4.68, "oxygen_bond_angstrom": 1.84, "share_of_its_oxygens_on_Si": 0.11, "share_of_its_oxygens_on_Hf": 0.52}, "Zr": {"effective_coordination_number": 4.71, "oxygen_bond_angstrom": 2.024, "share_of_its_oxygens_on_Si": 0.35, "share_of_its_oxygens_on_Hf": 0.35}}, "Si_O_Si_bridges": 42, "oxygens_on_one_Si": 11, "O_O_bonds": 0}, "structure_from_the_learned_potentials": {"cell_angstrom": [10.5, 10.5, 32.0], "elements": "Si O Si Si Si O O O O Si O O Si O O O O O Si O O Si O O Si Si O Si O Si O O O O Si O O Si O Si O O O Si Si O Si Si Si O Si O O O Si O O O O O O O O Si O O O O O Si O O Hf O Hf O O O O O O Hf O O O Hf Hf O Hf O O Hf Hf Hf O O Hf O Hf O O Hf Hf Hf O Hf O O O Hf O O Hf Hf Hf O O O O O O Hf O O Hf O O O O O O O O O O Hf O O Hf Hf O O O O O W O O O O O O O W Zr O O O O O O O O Zr O O O O Zr W O W Zr O W O O Zr O W O O O O O Zr", "tags": "000010011100010000011100110110011101101110000110110000111001101111001000221212122212212122222111211121122122221122122121122111222221111112111111111111111111111111111111111111111111111111", "positions_angstrom": [[8.664, 9.329, 6.449], [10.185, 8.838, 6.388], [7.684, 6.596, 6.302], [7.259, 2.282, 8.728], [9.096, 7.374, 11.15], [2.057, 10.131, 6.37], [5.978, 1.662, 7.934], [5.173, 4.128, 13.412], [4.742, 9.734, 10.224], [2.79, 2.37, 9.325], [9.453, 3.037, 5.455], [3.985, 9.291, 7.845], [4.941, 5.082, 6.475], [2.452, 1.731, 10.778], [10.035, 4.465, 7.704], [1.264, 8.725, 8.434], [8.048, 9.364, 7.969], [1.68, 3.224, 8.501], [7.469, 8.053, 8.769], [0.468, 1.994, 18.157], [3.745, 7.296, 9.916], [8.276, 8.335, 14.21], [6.226, 5.941, 5.959], [8.746, 0.332, 5.839], [5.273, 4.373, 9.39], [4.374, 6.547, 11.242], [8.416, 2.32, 7.613], [9.868, 9.998, 12.127], [4.142, 3.23, 9.541], [5.539, 1.998, 6.388], [4.389, 0.881, 6.118], [3.378, 6.076, 12.424], [0.082, 7.508, 10.535], [7.733, 1.53, 10.094], [3.386, 0.126, 7.16], [9.409, 3.171, 11.309], [0.482, 4.877, 10.153], [2.026, 5.938, 6.323], [10.271, 9.951, 10.568], [8.274, 2.038, 11.544], [6.765, 3.749, 9.234], [6.88, 1.986, 5.466], [7.811, 8.13, 5.701], [4.512, 8.522, 9.146], [0.859, 4.606, 8.618], [8.907, 0.741, 12.343], [0.482, 8.821, 14.564], [1.22, 8.806, 6.812], [9.988, 4.662, 11.401], [5.267, 5.311, 10.691], [9.922, 4.499, 6.075], [8.8, 5.603, 5.68], [1.813, 5.718, 7.924], [5.887, 7.891, 8.628], [0.511, 5.609, 14.214], [4.566, 7.108, 14.851], [8.987, 8.448, 12.526], [4.932, 5.23, 8.079], [3.539, 5.602, 5.857], [2.168, 9.214, 10.881], [6.982, 4.489, 15.583], [0.9, 5.006, 5.559], [9.048, 1.951, 15.996], [0.9, 8.84, 10.01], [7.945, 8.052, 10.286], [8.815, 5.827, 11.422], [4.967, 3.49, 6.164], [1.839, 7.519, 6.07], [1.344, 1.914, 15.378], [8.409, 1.913, 6.042], [7.998, 6.759, 7.917], [3.024, 1.074, 8.403], [6.217, 5.263, 25.019], [7.329, 3.513, 24.728], [1.85, 9.234, 21.112], [10.05, 0.01, 24.531], [9.278, 6.873, 17.418], [7.66, 1.764, 26.542], [4.557, 5.976, 18.723], [4.851, 1.76, 26.494], [10.049, 3.506, 24.527], [3.553, 0.01, 26.118], [7.198, 2.665, 12.547], [2.081, 0.009, 24.726], [7.331, 0.015, 24.729], [2.458, 9.188, 17.904], [0.966, 1.76, 25.008], [0.466, 8.927, 18.068], [0.967, 8.76, 25.01], [2.409, 8.761, 26.54], [2.408, 1.763, 26.534], [8.805, 3.51, 26.116], [0.967, 5.259, 25.009], [8.979, 3.589, 22.549], [3.572, 4.811, 21.952], [6.115, 8.595, 22.912], [6.218, 8.764, 25.017], [6.907, 9.125, 14.117], [7.145, 6.986, 22.071], [6.207, 5.329, 22.897], [4.801, 0.013, 24.534], [3.434, 6.38, 20.72], [7.349, 2.628, 16.536], [8.804, 0.012, 26.117], [7.662, 5.261, 26.545], [10.401, 7.006, 22.391], [10.103, 1.761, 26.487], [4.852, 5.262, 26.493], [2.08, 7.01, 24.727], [6.215, 1.763, 25.018], [1.931, 2.64, 20.274], [7.483, 0.079, 21.484], [3.554, 7.009, 26.119], [3.551, 3.51, 26.118], [9.268, 10.335, 22.52], [10.048, 7.009, 24.527], [4.851, 8.76, 26.49], [10.315, 7.745, 20.376], [2.408, 5.26, 26.539], [9.435, 9.084, 15.035], [3.548, 2.286, 22.254], [8.807, 7.011, 26.118], [7.661, 8.767, 26.544], [8.93, 1.818, 19.734], [1.842, 3.459, 22.214], [0.776, 5.133, 22.893], [4.8, 7.011, 24.534], [10.103, 5.258, 26.484], [4.8, 3.51, 24.535], [2.08, 3.512, 24.722], [10.103, 8.756, 26.486], [6.739, 1.957, 18.213], [2.002, 7.261, 21.764], [5.426, 7.037, 20.778], [1.009, 1.896, 22.975], [5.504, 10.363, 22.336], [5.965, 1.735, 22.935], [7.329, 7.014, 24.734], [6.893, 1.725, 20.196], [5.256, 3.58, 22.269], [8.831, 1.711, 22.933], [0.609, 8.986, 22.823], [3.427, 10.154, 21.827], [3.882, 2.038, 14.274], [1.588, 9.336, 15.581], [6.03, 7.097, 18.892], [9.908, 4.982, 15.275], [5.382, 7.611, 11.987], [6.853, 6.377, 17.348], [0.566, 9.8, 13.206], [6.364, 1.74, 14.984], [5.089, 2.867, 20.314], [0.124, 0.184, 20.89], [2.783, 5.478, 17.645], [5.064, 8.522, 13.661], [5.338, 0.338, 20.335], [7.692, 7.141, 19.829], [5.143, 1.207, 12.163], [1.296, 4.58, 17.241], [7.303, 3.376, 21.412], [8.682, 8.302, 22.48], [0.256, 4.938, 12.777], [5.488, 8.613, 18.336], [2.758, 0.577, 15.138], [3.582, 9.907, 13.456], [8.785, 5.726, 22.204], [0.534, 7.242, 14.164], [1.93, 5.059, 14.679], [3.606, 1.404, 20.452], [5.537, 2.358, 13.493], [8.426, 9.45, 18.726], [0.194, 1.814, 19.92], [3.478, 0.127, 11.415], [2.352, 5.274, 19.442], [8.212, 5.611, 16.294], [2.539, 7.166, 17.148], [2.898, 8.194, 19.613], [0.144, 3.033, 16.392], [2.209, 0.124, 19.419], [9.502, 8.123, 18.769], [8.118, 6.832, 14.745], [8.731, 4.196, 17.344], [3.512, 0.043, 16.837], [3.925, 4.73, 16.455], [10.348, 3.344, 21.065], [3.835, 5.358, 14.306]]}, "structure_after_r2SCAN": {"cell_angstrom": [10.5, 10.5, 32.0], "elements": "Si O Si Si Si O O O O Si O O Si O O O O O Si O O Si O O Si Si O Si O Si O O O O Si O O Si O Si O O O Si Si O Si Si Si O Si O O O Si O O O O O O O O Si O O O O O Si O O Hf O Hf O O O O O O Hf O O O Hf Hf O Hf O O Hf Hf Hf O O Hf O Hf O O Hf Hf Hf O Hf O O O Hf O O Hf Hf Hf O O O O O O Hf O O Hf O O O O O O O O O O Hf O O Hf Hf O O O O O W O O O O O O O W Zr O O O O O O O O Zr O O O O Zr W O W Zr O W O O Zr O W O O O O O Zr", "tags": "000010011100010000011100110110011101101110000110110000111001101111001000221212122212212122222111211121122122221122122121122111222221111112111111111111111111111111111111111111111111111111", "positions_angstrom": [[8.664, 9.329, 6.449], [10.185, 8.838, 6.388], [7.684, 6.596, 6.302], [7.259, 2.282, 8.728], [9.141, 7.406, 11.147], [2.057, 10.131, 6.37], [5.978, 1.662, 7.934], [5.273, 4.231, 13.33], [4.794, 9.737, 10.207], [2.788, 2.378, 9.322], [9.453, 3.037, 5.455], [3.985, 9.291, 7.845], [4.941, 5.082, 6.475], [2.44, 1.762, 10.775], [10.035, 4.465, 7.704], [1.264, 8.725, 8.434], [8.048, 9.364, 7.969], [1.68, 3.224, 8.501], [7.469, 8.053, 8.769], [0.592, 2.073, 17.956], [3.754, 7.306, 9.925], [8.354, 8.411, 14.162], [6.226, 5.941, 5.959], [8.746, 0.332, 5.839], [5.272, 4.371, 9.386], [4.423, 6.575, 11.247], [8.416, 2.32, 7.613], [9.92, 10.054, 12.067], [4.151, 3.221, 9.517], [5.539, 1.998, 6.388], [4.389, 0.881, 6.118], [3.446, 6.173, 12.457], [0.13, 7.549, 10.552], [7.783, 1.544, 10.074], [3.386, 0.126, 7.16], [9.493, 3.202, 11.259], [0.507, 4.942, 10.132], [2.026, 5.938, 6.323], [10.305, 9.995, 10.507], [8.346, 2.086, 11.504], [6.765, 3.748, 9.225], [6.88, 1.986, 5.466], [7.811, 8.13, 5.701], [4.512, 8.522, 9.146], [0.859, 4.606, 8.618], [8.968, 0.796, 12.308], [0.571, 8.886, 14.473], [1.22, 8.806, 6.812], [10.045, 4.7, 11.394], [5.259, 5.308, 10.681], [9.922, 4.499, 6.075], [8.8, 5.603, 5.68], [1.813, 5.718, 7.924], [5.887, 7.891, 8.628], [0.634, 5.686, 14.136], [4.696, 7.176, 14.825], [9.043, 8.521, 12.478], [4.932, 5.23, 8.079], [3.539, 5.602, 5.857], [2.216, 9.266, 10.847], [7.092, 4.556, 15.423], [0.9, 5.006, 5.559], [9.169, 2.052, 15.755], [0.938, 8.872, 10.007], [7.983, 8.049, 10.271], [8.872, 5.862, 11.452], [4.967, 3.49, 6.164], [1.839, 7.519, 6.07], [1.444, 1.994, 15.208], [8.409, 1.913, 6.042], [7.998, 6.759, 7.917], [3.024, 1.074, 8.403], [6.354, 5.425, 24.799], [7.466, 3.675, 24.508], [1.968, 9.404, 20.936], [10.187, 0.173, 24.311], [9.348, 6.971, 17.248], [7.796, 1.926, 26.322], [4.638, 6.103, 18.601], [4.987, 1.922, 26.274], [10.186, 3.668, 24.307], [3.69, 0.172, 25.897], [7.278, 2.758, 12.473], [2.218, 0.172, 24.505], [7.467, 0.177, 24.509], [2.546, 9.298, 17.75], [1.102, 1.922, 24.788], [0.553, 9.036, 17.874], [1.104, 8.922, 24.79], [2.545, 8.923, 26.32], [2.545, 1.925, 26.314], [8.942, 3.672, 25.895], [1.104, 5.421, 24.789], [9.124, 3.745, 22.335], [3.712, 4.962, 21.749], [6.24, 8.76, 22.7], [6.355, 8.926, 24.797], [6.994, 9.214, 14.054], [7.28, 7.146, 21.903], [6.339, 5.486, 22.677], [4.938, 0.175, 24.314], [3.566, 6.558, 20.59], [7.47, 2.69, 16.359], [8.941, 0.175, 25.897], [7.798, 5.424, 26.325], [10.528, 7.155, 22.197], [10.239, 1.923, 26.267], [4.988, 5.424, 26.273], [2.216, 7.172, 24.507], [6.351, 1.926, 24.798], [2.054, 2.792, 20.037], [7.606, 0.222, 21.271], [3.69, 7.172, 25.899], [3.688, 3.672, 25.898], [9.38, 10.493, 22.331], [10.185, 7.171, 24.307], [4.988, 8.922, 26.27], [10.419, 7.896, 20.189], [2.545, 5.422, 26.319], [9.533, 9.141, 14.973], [3.677, 2.437, 22.022], [8.944, 7.173, 25.898], [7.798, 8.929, 26.324], [9.059, 1.972, 19.526], [1.972, 3.617, 21.985], [0.908, 5.288, 22.664], [4.937, 7.173, 24.314], [10.24, 5.421, 26.264], [4.937, 3.673, 24.315], [2.217, 3.674, 24.502], [10.24, 8.918, 26.266], [6.857, 2.039, 18.022], [2.132, 7.438, 21.599], [5.558, 7.231, 20.6], [1.123, 2.065, 22.736], [5.617, 10.52, 22.133], [6.103, 1.893, 22.699], [7.466, 7.176, 24.514], [7.024, 1.867, 20.017], [5.403, 3.73, 22.053], [8.934, 1.872, 22.715], [0.728, 9.158, 22.61], [3.544, 10.31, 21.62], [3.925, 2.136, 14.105], [1.701, 9.408, 15.454], [6.13, 7.211, 18.731], [10.009, 5.082, 15.17], [5.493, 7.624, 11.926], [6.93, 6.406, 17.211], [0.634, 9.867, 13.119], [6.405, 1.803, 14.847], [5.216, 3.022, 20.085], [0.227, 0.324, 20.684], [2.838, 5.582, 17.561], [5.168, 8.556, 13.596], [5.455, 0.489, 20.124], [7.822, 7.271, 19.612], [5.197, 1.34, 11.993], [1.369, 4.669, 17.151], [7.44, 3.548, 21.191], [8.808, 8.46, 22.293], [0.38, 4.964, 12.723], [5.646, 8.713, 18.095], [2.852, 0.658, 15.007], [3.703, 9.957, 13.361], [8.913, 5.883, 22.0], [0.642, 7.315, 14.047], [2.035, 5.128, 14.634], [3.74, 1.559, 20.231], [5.591, 2.452, 13.368], [8.532, 9.59, 18.52], [0.314, 1.95, 19.732], [3.544, 0.183, 11.369], [2.399, 5.485, 19.346], [8.311, 5.667, 16.184], [2.594, 7.246, 16.995], [3.02, 8.339, 19.435], [0.253, 3.11, 16.23], [2.301, 0.256, 19.224], [9.584, 8.25, 18.597], [8.188, 6.895, 14.62], [8.827, 4.247, 17.216], [3.625, 0.15, 16.684], [4.022, 4.801, 16.4], [10.48, 3.512, 20.829], [3.964, 5.406, 14.332]]}, "run_times": ["melt and quench of 2 cells with the learned potential PET-MAD, 64 runs (186 atoms): 4,592 to 6,851 s each on 4 vCPUs (AMD EPYC).", "r²SCAN relaxation, 128 runs (186 atoms): 148 to 1,033 s each on 16 vCPUs (AMD EPYC, Intel Xeon).", "HSE06 single point, 4 runs (186 atoms): 611 to 1,264 s each on 16 vCPUs (AMD EPYC, Intel Xeon)."]}